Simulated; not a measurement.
{"formula": "MnSn2Cl6", "space_group": "P4_2/mnm", "property": "refractive index and optical absorption", "method": {"name": "r²SCAN+U+rVV10 by independent particles, moved to HSE06's gap, without excitons, local fields, phonons or spin–orbit coupling", "program": "dft", "known_error": "We have no test on magnets, and in our tests on 54 other crystals with direct gaps over 1.2 eV, it missed the refractive index measured below the gap by 3% on average."}, "notes": ["In a magnet one shift for all transitions is crude, and those within an ion's own shell, which colour many such crystals, are missing.", "Spin–orbit coupling, which is left out, narrows the band gap by an estimated 0.06 eV, and may move the onsets by as much.", "The onsets share the error of HSE06's gap. We have no test on such magnets, and in our tests on 44 magnetic insulators of 3d metals HSE06 missed the measured gap by 0.7 eV on average.", "The remaining notes are on the crystal's structure and ground state.", "In our tests on five chlorides and bromides, the gap in r²SCAN with a U was up to 1.5 eV too narrow.", "r²SCAN+U+rVV10 can choose the wrong magnetic order, or give one to a crystal that really has none."], "caution": "Some of these results are doubtful; see the notes after them.", "values": {"refractive_index_at_long_wavelengths": 2.07, "electronic_permittivity": 4.29, "refractive_index_at_589_nm": 2.17, "refractive_index_at_589_nm_by_polarisation": {"across c": 2.17, "along c": 2.18}, "birefringence_at_long_wavelengths": 0.023, "birefringence_at_589_nm": 0.013, "abbe_number": 14, "onset_of_direct_absorption_at_1_per_μm_eV": 3.79, "onset_above_band_gap_eV": 0.32, "onset_of_direct_absorption_at_10_per_μm_eV": 3.93, "direct_absorption_at_589_nm_per_μm": 0, "efficiency_of_an_ideal_solar_cell_0.5_μm_thick_by_direct_absorption_percent": 0.4}, "structure": {"cell": {"a": 6.416, "c": 12.293}, "sites": [["Mn", "2a", 0, 0, 0], ["Sn", "4e", 0, 0, 0.3337], ["Cl", "4f", 0.2804, 0.2804, 0], ["Cl", "8j", 0.3105, 0.3105, 0.3473]], "relaxed_in": "r²SCAN+U+rVV10 (U = 1.7 eV on Mn)", "starting_structure": "a calculated one from the Alexandria database"}, "ground_state": {"method": "r²SCAN+U+rVV10", "program": "dft", "energy_above_hull_meV_per_atom": 69, "magnetic_order": "antiferromagnetic"}, "notes_on_the_results": {"notes": ["Every transition is moved up by 0.53 eV, which makes the least direct gap 3.55 eV, as in HSE06. The band gap in HSE06 is 3.47 eV, and without phonons nothing is absorbed between the two.", "The transition across r²SCAN+U+rVV10's least direct gap is forbidden or nearly so: its Kane energy 2|p|²/m is under 0.01 eV. The first transition at that point whose mean Kane energy is 1 eV or more lies 0.58 eV higher.", "Some polarisation reaches 1 per μm at 3.71 eV, and at 3.81 eV all of them do, a spread of 0.10 eV. By axis, it is first reached at 3.81 eV across c and 3.71 eV along c.", "Up to 11 eV, the mean ε₂, smoothed by 0.1 eV, has peaks of 5.9 at 4.4 eV, 4.8 at 5.7 eV and 6.1 at 6.5 eV.", "The order of its spins splits polarisations that the given structure makes alike, so the spread of the onsets is unsure, and the birefringence may owe something to that order."]}, "run_times": {"this_property": ["HSE06 single point with band energies (36 atoms, 4 k-points, bands at 7 k-points, spin-polarised): 2.2 min on 32 vCPUs (Intel Xeon).", "r²SCAN+U+rVV10 single point with independent-particle optics (36 atoms, 48 k-points, 369 bands, k·p interpolation between the k-points, spin-polarised): 8.9 min on 16 vCPUs (Intel Xeon).", "r²SCAN+U+rVV10 single point with independent-particle optics (36 atoms, 48 k-points, 1 k-point for the optics, 96 empty bands, spin-polarised): 4.0 min on 16 vCPUs (Intel Xeon).", "Together these used 4.6 vCPU-hours."]}}